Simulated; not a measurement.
{"material": "amorphous P₀.₇Si₀.₃O₂.₃₅ on Ge", "family": "amorphous insulators on silicon, germanium and other cubic channels", "design": {"channel": "Ge", "host": "P", "guest": "Si", "share": 0.3, "nitrogen": 0}, "what": "one cell of amorphous P₀.₇Si₀.₃O₂.₃₅", "formula": "O80P24Si10", "method": "Quenched from the melt with the learned potential PET-MAD, which also gave the vibrations, and relaxed with its cell in r²SCAN (our DFT code). The gap with vibrations is from one snapshot, so its difference from the gap at rest is noisy. A gap is at Γ. It passes over one filled level for every 20 anions, and up to as many empty ones that are spread over fewer than ten atoms. The optical permittivity is from r²SCAN in VASP.", "check_against_measurements": {"summary": "This method failed its check, against internal photoemission from one group on 12 channels and photoemission from seven groups on silicon. Between channels, a change in the insulator's conduction edge over the channel's valence edge was 0.68 eV off (root mean square), where 0.5 was allowed and predicting no change gives 0.70. A change of insulator was 0.69 eV off for electrons, against 0.64, and 0.87 for holes, against 0.92. Without silica, both were about twice as far off as predicting no change. Against internal photoemission, the conduction edges of insulators other than silica lay 0.5 eV too low on silicon, on average, and 0.5 eV too high on germanium. Barriers for holes were 0.7 eV too high on average, and Al₂O₃'s and HfO₂'s on silicon 0.9 to 2.3 eV too high. Nine of the alloy channels weren't compared, SiGe among them. The channel's gap, which the barrier for electrons subtracts, is unchecked, as are the density, the permittivity and the bonds.", "properties": {}}, "caveats": ["By our own rule, a cell is partly crystallised if its cations' strongest Bragg peak is over half a perfect crystal's. Glassy ones have 0.15 to 0.4 of it, and some lie between.", "The hybrid's gaps of these glasses can miss those of real films by about 2 eV either way. Silica's is 9.9 eV against a measured 8.9 (Afanas'ev and Stesmans, 2000)."], "quench_ps": 14.1, "partly_crystallised": false, "density_g_cm3": 1.949, "optical_permittivity_zz": 1.943, "gap_ev": {"r2scan": 5.471, "hse06": 6.587, "dielectric_dependent_pbe0": 10.163, "dielectric_dependent_pbe0_with_vibrations": 9.572}, "cations": {"P": {"anions_around": 4.0, "median_bond_angstrom": 1.567}, "Si": {"anions_around": 4.1, "median_bond_angstrom": 1.623}}, "largest_force_left_ev_angstrom": 0.054, "structure_from_learned_potential": {"lattice_angstrom": [[12.698, 0.0, 0.0], [0.0, 12.698, 0.0], [0.0, 0.0, 12.698]], "sites_fractional": [["O", 0.6897, 0.2092, 0.687], ["P", 0.8718, 0.0457, 0.9647], ["O", 0.2892, 0.7256, 0.904], ["O", 0.1086, 0.0893, 0.0961], ["P", 0.5258, 0.0733, 0.1324], ["O", 0.0297, 0.7306, 0.4435], ["O", 0.5024, 0.0054, 0.0289], ["O", 0.67, 0.6998, 0.9192], ["Si", 0.2145, 0.8056, 0.8344], ["O", 0.6564, 0.3586, 0.071], ["O", 0.6762, 0.4129, 0.6865], ["P", 0.8283, 0.2554, 0.4764], ["O", 0.1252, 0.1258, 0.6924], ["O", 0.1656, 0.5752, 0.4638], ["O", 0.1282, 0.9127, 0.619], ["O", 0.9445, 0.8385, 0.5952], ["P", 0.0309, 0.1723, 0.0874], ["Si", 0.0454, 0.9444, 0.8827], ["O", 0.3559, 0.5676, 0.9939], ["O", 0.0455, 0.627, 0.6195], ["O", 0.9308, 0.1456, 0.0158], ["O", 0.0516, 0.3989, 0.6748], ["O", 0.8086, 0.5358, 0.5819], ["O", 0.3854, 0.3887, 0.0861], ["O", 0.3907, 0.5117, 0.6255], ["Si", 0.3484, 0.0055, 0.7512], ["O", 0.9527, 0.9506, 0.9695], ["O", 0.7379, 0.5939, 0.7693], ["Si", 0.6336, 0.4154, 0.9592], ["O", 0.0685, 0.2794, 0.0338], ["O", 0.5581, 0.1863, 0.0849], ["Si", 0.9283, 0.1488, 0.2937], ["O", 0.7927, 0.0136, 0.0529], ["O", 0.2624, 0.868, 0.4781], ["O", 0.9372, 0.9012, 0.4014], ["O", 0.2189, 0.4802, 0.295], ["O", 0.5373, 0.1811, 0.5645], ["P", 0.3318, 0.5996, 0.6885], ["O", 0.5891, 0.8717, 0.9219], ["O", 0.3313, 0.7069, 0.6494], ["O", 0.4905, 0.4062, 0.4935], ["P", 0.0102, 0.9225, 0.6445], ["P", 0.447, 0.2012, 0.6531], ["O", 0.4796, 0.7097, 0.933], ["P", 0.6577, 0.1561, 0.5797], ["P", 0.8455, 0.4911, 0.4725], ["O", 0.5627, 0.757, 0.7544], ["O", 0.7211, 0.5098, 0.9458], ["O", 0.8646, 0.3657, 0.5112], ["O", 0.8339, 0.7299, 0.4661], ["O", 0.2728, 0.0935, 0.8166], ["P", 0.1104, 0.3337, 0.9298], ["O", 0.1591, 0.2432, 0.8569], ["O", 0.0189, 0.1029, 0.3705], ["Si", 0.0485, 0.6162, 0.4937], ["P", 0.7577, 0.6139, 0.8906], ["O", 0.4998, 0.5569, 0.1337], ["O", 0.9723, 0.0336, 0.6103], ["O", 0.2792, 0.4135, 0.4858], ["P", 0.5364, 0.9885, 0.9087], ["P", 0.5759, 0.7615, 0.8675], ["O", 0.1701, 0.0455, 0.4805], ["P", 0.2264, 0.9527, 0.5443], ["P", 0.3936, 0.4638, 0.5073], ["O", 0.6926, 0.0498, 0.561], ["O", 0.6517, 0.3283, 0.8682], ["O", 0.5177, 0.4647, 0.9569], ["O", 0.8604, 0.2387, 0.3606], ["O", 0.4328, 0.9637, 0.8501], ["O", 0.1826, 0.2204, 0.3764], ["O", 0.9513, 0.2134, 0.7189], ["O", 0.2785, 0.8934, 0.7739], ["P", 0.9238, 0.801, 0.4559], ["P", 0.2466, 0.5063, 0.4019], ["O", 0.7759, 0.4945, 0.3831], ["O", 0.0881, 0.0652, 0.8758], ["O", 0.5056, 0.2836, 0.7279], ["O", 0.3489, 0.2417, 0.6109], ["O", 0.6089, 0.0672, 0.8694], ["P", 0.9939, 0.4334, 0.7678], ["O", 0.4407, 0.0684, 0.2069], ["P", 0.988, 0.1587, 0.6252], ["P", 0.3784, 0.6452, 0.9085], ["O", 0.2215, 0.551, 0.7136], ["P", 0.1601, 0.1326, 0.8042], ["O", 0.8713, 0.4391, 0.7585], ["P", 0.1178, 0.1472, 0.4339], ["O", 0.3611, 0.5599, 0.4297], ["O", 0.0029, 0.3629, 0.8722], ["O", 0.9803, 0.212, 0.193], ["O", 0.9994, 0.9141, 0.7654], ["Si", 0.1088, 0.614, 0.7265], ["O", 0.1828, 0.4197, 0.9441], ["O", 0.3931, 0.5882, 0.8007], ["Si", 0.6301, 0.3085, 0.7452], ["O", 0.0631, 0.2019, 0.5346], ["O", 0.1352, 0.8645, 0.9167], ["O", 0.8795, 0.1731, 0.5454], ["O", 0.6363, 0.0308, 0.1776], ["O", 0.7442, 0.2019, 0.1355], ["O", 0.8339, 0.0679, 0.8596], ["O", 0.3024, 0.0052, 0.6229], ["P", 0.6366, 0.2657, 0.1475], ["O", 0.9619, 0.5267, 0.459], ["O", 0.0331, 0.5455, 0.8055], ["P", 0.4436, 0.485, 0.0636], ["O", 0.8435, 0.0648, 0.249], ["O", 0.8617, 0.6501, 0.9198], ["O", 0.6064, 0.2891, 0.2548], ["Si", 0.7546, 0.0761, 0.1586], ["O", 0.7083, 0.241, 0.492], ["O", 0.4435, 0.0948, 0.7134], ["Si", 0.7725, 0.494, 0.6965], ["O", 0.1357, 0.7288, 0.7709]]}, "structure_after_r2scan": {"lattice_angstrom": [[13.042, -0.45, -0.302], [-0.45, 12.439, 0.205], [-0.302, 0.205, 12.126]], "sites_fractional": [["O", 0.6671, 0.2086, 0.6823], ["P", 0.8846, 0.0249, 0.956], ["O", 0.3101, 0.7379, 0.9206], ["O", 0.0838, 0.0741, 0.1359], ["P", 0.528, 0.0229, 0.1285], ["O", 0.0158, 0.7512, 0.4382], ["O", 0.4991, 0.9676, 0.0125], ["O", 0.6824, 0.7019, 0.9213], ["Si", 0.2227, 0.8093, 0.8552], ["O", 0.6342, 0.3347, 0.0801], ["O", 0.6856, 0.4165, 0.6874], ["P", 0.8217, 0.2584, 0.4723], ["O", 0.143, 0.1174, 0.7055], ["O", 0.1568, 0.6064, 0.4502], ["O", 0.1228, 0.9169, 0.6039], ["O", 0.944, 0.8329, 0.6084], ["P", 0.027, 0.164, 0.0944], ["Si", 0.0692, 0.9404, 0.9036], ["O", 0.37, 0.5732, 0.0164], ["O", 0.049, 0.6371, 0.6179], ["O", 0.941, 0.1371, 0.9985], ["O", 0.0362, 0.4036, 0.6687], ["O", 0.8318, 0.5366, 0.5938], ["O", 0.3874, 0.398, 0.132], ["O", 0.3827, 0.5374, 0.6203], ["Si", 0.3511, 0.0157, 0.7464], ["O", 0.969, 0.9407, 0.9765], ["O", 0.7615, 0.5939, 0.7833], ["Si", 0.6098, 0.4009, 0.9652], ["O", 0.0921, 0.2638, 0.0433], ["O", 0.5438, 0.1488, 0.0939], ["Si", 0.9161, 0.15, 0.2906], ["O", 0.8083, 0.9899, 0.0475], ["O", 0.24, 0.8954, 0.447], ["O", 0.9091, 0.9116, 0.412], ["O", 0.2073, 0.5334, 0.2686], ["O", 0.5271, 0.1927, 0.5343], ["P", 0.327, 0.6147, 0.6922], ["O", 0.6079, 0.8727, 0.8892], ["O", 0.3282, 0.7286, 0.6621], ["O", 0.4739, 0.4519, 0.4735], ["P", 0.0161, 0.924, 0.6494], ["P", 0.4401, 0.2149, 0.6218], ["O", 0.4962, 0.712, 0.937], ["P", 0.6387, 0.1591, 0.5663], ["P", 0.8467, 0.4985, 0.4744], ["O", 0.5677, 0.7249, 0.7432], ["O", 0.6956, 0.502, 0.9528], ["O", 0.8669, 0.3683, 0.5094], ["O", 0.8283, 0.7193, 0.4744], ["O", 0.3004, 0.1066, 0.8283], ["P", 0.1292, 0.3303, 0.9376], ["O", 0.1825, 0.2484, 0.8647], ["O", 0.0061, 0.1089, 0.3742], ["Si", 0.0443, 0.6344, 0.4858], ["P", 0.7577, 0.6062, 0.9126], ["O", 0.5388, 0.5522, 0.129], ["O", 0.9707, 0.0316, 0.6099], ["O", 0.2681, 0.4478, 0.4647], ["P", 0.5452, 0.9798, 0.8921], ["P", 0.5883, 0.7515, 0.8575], ["O", 0.1683, 0.0758, 0.4816], ["P", 0.2165, 0.9689, 0.5298], ["P", 0.3814, 0.5034, 0.4926], ["O", 0.6628, 0.0494, 0.552], ["O", 0.6257, 0.3195, 0.8675], ["O", 0.4953, 0.4398, 0.9633], ["O", 0.8548, 0.24, 0.3555], ["O", 0.4495, 0.954, 0.8156], ["O", 0.154, 0.2551, 0.3713], ["O", 0.9619, 0.1985, 0.7327], ["O", 0.2688, 0.911, 0.7889], ["P", 0.9104, 0.8048, 0.465], ["P", 0.2354, 0.5489, 0.3835], ["O", 0.7655, 0.4986, 0.3898], ["O", 0.1257, 0.0612, 0.9056], ["O", 0.4994, 0.3074, 0.6922], ["O", 0.3438, 0.2456, 0.57], ["O", 0.6122, 0.0766, 0.8774], ["P", 0.9956, 0.4273, 0.7742], ["O", 0.4529, 0.9929, 0.2089], ["P", 0.9726, 0.1579, 0.6244], ["P", 0.3881, 0.6518, 0.9228], ["O", 0.2185, 0.5556, 0.7079], ["P", 0.1863, 0.1322, 0.8177], ["O", 0.8756, 0.4277, 0.7792], ["P", 0.1036, 0.1684, 0.4345], ["O", 0.3478, 0.6078, 0.4195], ["O", 0.0206, 0.3493, 0.8772], ["O", 0.9643, 0.2169, 0.1838], ["O", 0.0258, 0.9166, 0.7756], ["Si", 0.1131, 0.6153, 0.73], ["O", 0.1947, 0.4266, 0.9563], ["O", 0.3841, 0.5919, 0.8114], ["Si", 0.619, 0.3126, 0.7361], ["O", 0.0518, 0.2109, 0.542], ["O", 0.1469, 0.8528, 0.9449], ["O", 0.8659, 0.1714, 0.5509], ["O", 0.642, 0.99, 0.1591], ["O", 0.7336, 0.1743, 0.0982], ["O", 0.8425, 0.033, 0.8439], ["O", 0.3011, 0.006, 0.615], ["P", 0.6371, 0.2267, 0.1451], ["O", 0.9585, 0.5383, 0.4475], ["O", 0.0396, 0.5419, 0.8133], ["P", 0.454, 0.4824, 0.0817], ["O", 0.8321, 0.0586, 0.249], ["O", 0.8557, 0.6309, 0.9696], ["O", 0.6408, 0.2292, 0.2646], ["Si", 0.754, 0.0515, 0.142], ["O", 0.705, 0.2456, 0.4838], ["O", 0.4415, 0.1132, 0.6988], ["Si", 0.7869, 0.4935, 0.7098], ["O", 0.1464, 0.7265, 0.7868]]}, "run_times": ["r²SCAN and HSE06 on the channel's crystal in our DFT code (8 atoms): 44 s on 16 vCPUs (Intel Xeon).", "melt, quench and vibrations of the glass with PET-MAD, 6 runs (114 atoms): 2,326 to 2,442 s each on 4 vCPUs (AMD EPYC).", "r²SCAN relaxation of the glass in our DFT code, 5 runs (114 atoms): 423 to 877 s each on 16 vCPUs (AMD EPYC, Intel Xeon).", "levels of the glass in our DFT code, once with HSE06 and twice with dielectric-dependent PBE0, 5 runs (114 atoms): 280 to 1,039 s each on 16 vCPUs (AMD EPYC, Intel Xeon).", "r²SCAN relaxation of the glass in our DFT code, with no result: 3,830 s on 16 vCPUs (AMD EPYC).", "melt and quench of the insulator on the channel with PET-MAD, 10 runs (238 atoms): 823 to 1,501 s each on 16 vCPUs (AMD EPYC, Intel Xeon).", "r²SCAN relaxation of the stack in our DFT code, 10 runs (238 atoms): 347 to 619 s each on 16 vCPUs (AMD EPYC, Intel Xeon)."]}